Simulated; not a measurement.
{"formula": "ZrIrAs", "space_group": "F-43m", "property": "Raman spectrum", "method": {"name": "harmonic modes at Γ, from force constants, Born charges and Raman tensors by perturbation theory in r²SCAN, with Placzek's formula for a powder's areas at 532 nm and 300 K, off resonance", "program": "The DFT code, with our own scripts for the modes, their symmetries and their areas", "known_error": "In our tests on 40 insulators, half of 110 measured Raman lines were met within 1.4%, and nine in ten within 7%."}, "notes": ["Strongest means of largest area. Widths aren't calculated, and a narrow line may stand taller.", "Only a few kinds of bond are examined in naming a mode's motion, so it may also stretch others.", "Stability away from Γ wasn't calculated.", "The values leave out spin–orbit coupling.", "The remaining notes are on the crystal's structure and ground state.", "With spin–orbit coupling a gap in r²SCAN is usually too narrow, so it needn't be nearer the real one than the gap without."], "caution": "Some of these results are doubtful; see the notes after them.", "values": {"lines_allowed_by_symmetry": 2, "strongest_line_cm-1": null, "strongest_line_percent_of_area": null, "strongest_line_efficiency_1e-9_per_cm_per_sr": null, "total_efficiency_1e-9_per_cm_per_sr": null, "lines": [{"frequency_cm-1": 169, "symmetry": "T2", "area_percent_of_strongest": null, "kinetic_energy_and_motion": "As 68%, Ir 31%; stretches Ir–As"}, {"frequency_cm-1": 220, "symmetry": "T2", "area_percent_of_strongest": null, "kinetic_energy_and_motion": "Zr 74%"}], "optical_modes_by_where_symmetry_allows_them": {"Raman and infrared": "2T2"}, "mean_electronic_permittivity": 16.66}, "structure": {"cell": {"a": 6.123}, "sites": [["Zr", "4a", 0, 0, 0], ["Ir", "4c", 0.25, 0.25, 0.25], ["As", "4b", 0.5, 0.5, 0.5]], "relaxed_in": "r²SCAN", "starting_structure": "a calculated one from the Materials Project"}, "ground_state": {"method": "r²SCAN", "program": "dft", "energy_above_hull_meV_per_atom": 0, "magnetic_order": "none"}, "notes_on_the_results": {"notes": ["In r²SCAN the least direct gap is only 0.66 eV, under our limit of 0.7 eV, below which a response of third order depends strongly on the gap, and may not be converged. So the lines' areas are unsettled, and nothing that rests on them counts as a value.", "By the unsettled areas, the line of largest area, at 169 cm⁻¹ and of symmetry T2, has an efficiency of 20562 × 10⁻⁹ per cm and steradian, and 87% of the area of all the transverse lines. Together, they have 23744 × 10⁻⁹ per cm and steradian.", "With a least direct gap of only 0.66 eV in r²SCAN, the Raman strengths are rough, and in our test a gap of 1.2 eV gave ZnO the wrong strongest line. They grow fast as a gap narrows, so any error in the gap shows in them, and a laser of 2.33 eV that is near the real gap, or above it, gives other strengths, by resonance.", "Polar modes are given at their transverse frequencies, with only the Raman area that is scattered within about 15 cm⁻¹ of those. Their longitudinal and oblique waves scatter at other frequencies, up to 238 cm⁻¹, and are left out of the lines, the total and the shares.", "The remaining notes are on the crystal's structure and ground state.", "At its size, the gap in r²SCAN is typically 20 to 40% too narrow, by our tests, and can be under half the real one."]}, "run_times": {"this_property": ["r²SCAN DFPT Γ-point phonons, permittivity and Born charges with their ground state (3 atoms, 9×9×9 k-mesh, further k-points of its own for the field's response): 32 s on 4 vCPUs (Intel Xeon Platinum 8488C).", "r²SCAN DFPT Raman tensors and χ⁽²⁾ with their ground state (3 atoms, 6×6×6 k-mesh, 10×10×10 k-mesh for the density and further k-points of its own for the field's response): 30 s on 16 vCPUs (AMD EPYC).", "Together these used 10 vCPU-minutes."]}}